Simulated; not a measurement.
{"formula": "ScBO3", "space_group": "R-3c", "property": "surface energy and band edges", "of": {"face": "(1 0 -1 7)", "termination": "half a plane of ScO2, with BO at 0.53 Å beneath it as cut"}, "method": {"name": "r²SCAN on a slab, with HSE06 for the band edges that are marked so", "program": "dft", "known_error": "In our tests on ten faces, ionisation energies were on average 0.4 eV off in HSE06 and 0.8 in r²SCAN, and up to 1.1 and 1.7 too low (MgO), and seven faces' affinities 0.3 and 0.4 eV off on average, and up to 0.9 and 1.2; the surface energy is untested."}, "notes": ["The band edges are the crystal's own, and leave out the face's states in the gap.", "The cut leaves half of one plane on each side, and a face that ends in a whole plane can have very different values.", "The cut breaks 13.5 Sc–O (2.13 Å) bonds per nm², for the two new faces together.", "The slab is bare and stoichiometric. A learned potential (PET-OMat) chose its cut and starting positions, from which r²SCAN relaxed it, with its middle held. A reconstruction may have been missed.", "The remaining notes are on the crystal's structure and ground state.", "The gap in r²SCAN is typically 20 to 30% too narrow, by our tests."], "caution": "Some of these results are doubtful; see the notes after them.", "values": {"surface_energy_J_per_m2": 1.22, "ionisation_energy_eV": 7.41, "electron_affinity_eV": 2.61, "ionisation_energy_hse06_eV": 8.29, "electron_affinity_hse06_eV": 1.99, "gap_at_face_eV": 3.3, "filled_surface_states_above_valence_top_eV": 0.79, "empty_surface_states_below_conduction_bottom_eV": 0.72, "tensile_surface_stress_averaged_over_directions_N_per_m": -0.9, "outer_atoms_move_out_from_slab_middle_A": {"Sc": -0.57, "O": {"least": -0.14, "greatest": 0.04}}}, "structure": {"cell": {"a": 4.763, "c": 15.302}, "sites": [["Sc", "6b", 0, 0, 0], ["B", "6a", 0, 0, 0.25], ["O", "18e", 0.2893, 0, 0.25]], "relaxed_in": "r²SCAN", "starting_structure": "a measured one from the Crystallography Open Database", "slab": {"atoms": 180, "thickness_A": 17.4, "surface_cell": {"a": 9.53, "b": 11.15, "gamma": 102.3}}}, "ground_state": {"method": "r²SCAN", "program": "dft", "energy_above_hull_meV_per_atom": 0, "magnetic_order": "none"}, "notes_on_the_results": {"notes": ["Relaxing moves Sc atoms by up to 1.1 Å, so the values are of a face that has rearranged, and may no longer end as it was cut."]}, "run_times": {"this_property": ["The learned potential PET-OMat, first guess at the structure, which DFT may not use (10 atoms): 10 s on 4 vCPUs (AMD EPYC).", "The learned potential PET-OMat, screening and relaxations of candidate slabs, 3 runs (at most 128 atoms): from 1.9 min (1 face) to 11 min (13 faces) on 16 vCPUs (AMD EPYC), summing to 18 min.", "r²SCAN relaxation in a fixed cell, 8 runs (cell with vacuum): from 12 s (30 atoms, 12 k-points, 6 steps) to 2.5 min (180 atoms, 4 k-points, 8 steps) on 16 vCPUs (AMD EPYC), summing to 5.3 min.", "r²SCAN single point, 9 runs (cell with vacuum): from 11 s (30 atoms, 20 k-points) to 84 s (180 atoms, 6 k-points) on 16 vCPUs (AMD EPYC), summing to 3.9 min.", "r²SCAN single point, 6 runs: from 6 s (10 atoms, 135 k-points) to 19 s (20 atoms, 78 k-points) on 4 vCPUs (AMD EPYC), summing to 73 s.", "r²SCAN single point with band energies, 4 runs (cell with vacuum): from 29 s (60 atoms, 15 k-points, bands at 22 k-points) to 2.5 min (180 atoms, 6 k-points, bands at 14 k-points) on 16 vCPUs (AMD EPYC), summing to 4.1 min.", "r²SCAN single point with band energies, 2 runs (10 atoms, bands at 1 k-point): 4 s (108 k-points) and 5 s (4×4×4 k-mesh) on 4 vCPUs (AMD EPYC).", "HSE06 single point with band energies (10 atoms, 4×4×4 k-mesh, bands at 1 k-point): 9 s on 16 vCPUs (AMD EPYC).", "HSE06 single point, 3 runs (cell with vacuum): from 2.8 min to 5.5 min (both of those: 30 atoms, 9 k-points) on 16 vCPUs (AMD EPYC), summing to 12 min.", "HSE06 single point (120 atoms, 4 k-points, cell with vacuum): 2.5 h on 32 vCPUs (AMD EPYC).", "Together these used 91 vCPU-hours.", "These runs were for 4 cuts of its faces together."]}}